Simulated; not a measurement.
{"material": "amorphous In₀.₇Ti₀.₃O₁.₂N₀.₃ on 4H-SiC", "family": "amorphous insulators on GaN and silicon carbide", "design": {"channel": "4H-SiC", "host": "In", "guest": "Ti", "share": 0.3, "nitrogen": 0.2}, "what": "one cell of amorphous In₀.₇Ti₀.₃O₁.₂N₀.₃", "formula": "In32Ti14N14O55", "method": "Quenched from the melt with the learned potential PET-MAD, which also gave the vibrations, and relaxed with its cell in r²SCAN (our DFT code). The gap with vibrations is from one snapshot, so its difference from the gap at rest is noisy. A gap is at Γ. It passes over one filled level for every 20 anions, and up to as many empty ones that are spread over fewer than ten atoms. The optical permittivity is from r²SCAN in VASP.", "check_against_measurements": {"summary": "Barriers for holes were compared with 18 photoemission values from three groups, mostly of simple oxides on GaN. A change of insulator within one group's values was 0.63 eV off, against 1.03 eV for predicting no change, but among the metal oxides alone it was hardly better than predicting no change. Barriers for electrons failed the same check (1.6 eV off, no better than no change), and oxynitrides, the interface's own dipole and the other properties are unchecked.", "properties": {"barrier for holes": {"bar": "missed, with an error in a change of 0.63 eV, where 0.5 was allowed and predicting no change gives 1.03", "least_change_taken_as_resolved": "0.65 eV"}}, "failed": {"barrier for electrons": "an error in a change of 1.63 eV, against a bar of 0.50 and 1.60 for predicting no change"}}, "known_limit": "Against 12 measured cases on GaN and SiC, ten of this method's conduction edges were within about 0.8 eV, as often high as low. MgO's was about 3 eV too low, and that of an oxide of Al and Ti 1.5 eV too high. So a change in the barrier for electrons between insulators was no better than predicting none.", "caveats": ["By our own rule, a cell is partly crystallised if its cations' strongest Bragg peak is over half a perfect crystal's. Glassy ones have 0.15 to 0.4 of it, and some lie between.", "The hybrid's gaps of these glasses can miss those of real films by about 2 eV either way. Silica's is 9.9 eV against a measured 8.9 (Afanas'ev and Stesmans, 2000), and MgO's barriers on GaN are 2.3 eV for holes and 0.1 for electrons, against a measured 1.2 and 2.8 (Supardan and colleagues, 2019)."], "quench_ps": 14.1, "partly_crystallised": false, "density_g_cm3": 5.67, "optical_permittivity_zz": 5.033, "gap_ev": {"r2scan": 1.661, "hse06": 2.464, "dielectric_dependent_pbe0": 2.784, "dielectric_dependent_pbe0_with_vibrations": 2.707}, "cations": {"In": {"anions_around": 5.094, "median_bond_angstrom": 2.171}, "Ti": {"anions_around": 4.857, "median_bond_angstrom": 1.896}}, "largest_force_left_ev_angstrom": 0.032, "structure_from_learned_potential": {"lattice_angstrom": [[11.666, 0.0, 0.0], [0.0, 11.666, 0.0], [0.0, 0.0, 11.666]], "sites_fractional": [["N", 0.4256, 0.0568, 0.8861], ["Ti", 0.1174, 0.7444, 0.2129], ["Ti", 0.5646, 0.69, 0.7129], ["O", 0.0768, 0.2207, 0.5058], ["O", 0.3313, 0.0682, 0.3089], ["N", 0.5619, 0.3868, 0.7314], ["O", 0.8542, 0.7652, 0.3317], ["In", 0.2845, 0.9339, 0.918], ["O", 0.4806, 0.5838, 0.2805], ["O", 0.9624, 0.8715, 0.7818], ["N", 0.8847, 0.6646, 0.5434], ["O", 0.4213, 0.6652, 0.0251], ["O", 0.1687, 0.7373, 0.6174], ["O", 0.9618, 0.3057, 0.332], ["O", 0.9685, 0.3703, 0.7119], ["In", 0.1996, 0.634, 0.4769], ["Ti", 0.3942, 0.1398, 0.5363], ["O", 0.8371, 0.4959, 0.9562], ["O", 0.3453, 0.9883, 0.5283], ["Ti", 0.866, 0.2538, 0.7112], ["In", 0.6076, 0.2425, 0.3331], ["In", 0.9297, 0.5868, 0.3669], ["In", 0.2481, 0.6116, 0.9967], ["Ti", 0.8184, 0.7305, 0.1708], ["In", 0.1906, 0.0128, 0.1884], ["O", 0.9954, 0.9247, 0.5577], ["In", 0.9858, 0.1638, 0.9518], ["In", 0.9186, 0.1596, 0.4236], ["In", 0.1138, 0.4395, 0.8035], ["O", 0.6109, 0.6155, 0.8573], ["N", 0.4872, 0.8605, 0.3193], ["O", 0.7411, 0.1164, 0.3669], ["O", 0.0829, 0.5452, 0.9493], ["O", 0.1966, 0.8866, 0.3222], ["N", 0.3267, 0.939, 0.0947], ["In", 0.4496, 0.0706, 0.0667], ["O", 0.6852, 0.3176, 0.1892], ["O", 0.1866, 0.2862, 0.275], ["O", 0.0924, 0.1289, 0.1001], ["Ti", 0.7563, 0.7506, 0.4902], ["O", 0.9958, 0.4604, 0.4895], ["In", 0.0551, 0.0157, 0.6944], ["N", 0.0742, 0.7015, 0.3602], ["O", 0.5622, 0.8305, 0.0359], ["In", 0.9102, 0.0202, 0.1532], ["N", 0.4477, 0.7901, 0.7458], ["N", 0.7692, 0.8975, 0.1716], ["O", 0.1901, 0.0422, 0.8009], ["In", 0.8086, 0.9965, 0.8153], ["In", 0.3245, 0.4987, 0.2675], ["In", 0.0062, 0.8711, 0.3909], ["In", 0.4491, 0.3513, 0.06], ["O", 0.3366, 0.2086, 0.1135], ["O", 0.5869, 0.2484, 0.9836], ["O", 0.6882, 0.0401, 0.9887], ["In", 0.0103, 0.8248, 0.9582], ["O", 0.3241, 0.2497, 0.4551], ["In", 0.4993, 0.6945, 0.4213], ["In", 0.5366, 0.9405, 0.7944], ["O", 0.127, 0.2786, 0.9131], ["O", 0.2856, 0.5598, 0.8185], ["Ti", 0.7047, 0.8811, 0.0128], ["Ti", 0.923, 0.5127, 0.6213], ["N", 0.6527, 0.0629, 0.723], ["O", 0.3347, 0.7514, 0.4513], ["In", 0.9942, 0.7554, 0.6545], ["In", 0.6507, 0.9547, 0.296], ["O", 0.4086, 0.184, 0.6812], ["O", 0.5682, 0.4884, 0.0617], ["O", 0.0002, 0.6684, 0.1305], ["O", 0.7574, 0.2804, 0.8177], ["O", 0.2899, 0.4504, 0.094], ["Ti", 0.9568, 0.53, 0.0452], ["O", 0.9249, 0.9852, 0.9725], ["In", 0.618, 0.4488, 0.5705], ["O", 0.9839, 0.0308, 0.3184], ["Ti", 0.5722, 0.6364, 0.0139], ["O", 0.058, 0.8819, 0.1432], ["O", 0.5835, 0.1035, 0.1881], ["Ti", 0.3396, 0.9074, 0.3957], ["O", 0.3893, 0.3166, 0.894], ["O", 0.0172, 0.3989, 0.1046], ["O", 0.8417, 0.7645, 0.014], ["Ti", 0.099, 0.3429, 0.4164], ["N", 0.8369, 0.5314, 0.2206], ["In", 0.6506, 0.5096, 0.2515], ["O", 0.4485, 0.3286, 0.2616], ["N", 0.8536, 0.189, 0.0843], ["In", 0.6882, 0.0673, 0.5462], ["O", 0.6718, 0.6733, 0.1421], ["In", 0.1711, 0.3001, 0.09], ["O", 0.6748, 0.757, 0.63], ["O", 0.699, 0.859, 0.8515], ["O", 0.5383, 0.1446, 0.4723], ["O", 0.5047, 0.5956, 0.5945], ["O", 0.7716, 0.4844, 0.6627], ["In", 0.4179, 0.7955, 0.1571], ["In", 0.7092, 0.4544, 0.8379], ["In", 0.8665, 0.3429, 0.1896], ["In", 0.5609, 0.2107, 0.8003], ["O", 0.2361, 0.3501, 0.7108], ["In", 0.2772, 0.1992, 0.8149], ["O", 0.7168, 0.9079, 0.4635], ["N", 0.9377, 0.1255, 0.7763], ["Ti", 0.6893, 0.1768, 0.0773], ["O", 0.645, 0.4022, 0.4076], ["O", 0.0196, 0.5817, 0.7219], ["O", 0.8182, 0.1994, 0.569], ["Ti", 0.3285, 0.225, 0.2976], ["In", 0.2771, 0.7296, 0.7545], ["O", 0.6701, 0.6453, 0.4165], ["N", 0.1866, 0.7782, 0.9116], ["In", 0.39, 0.4303, 0.752], ["N", 0.2149, 0.4744, 0.4048], ["O", 0.2557, 0.6775, 0.1787]]}, "structure_after_r2scan": {"lattice_angstrom": [[11.565, 0.071, -0.034], [0.071, 11.694, -0.103], [-0.034, -0.103, 11.74]], "sites_fractional": [["N", 0.4194, 0.0547, 0.8895], ["Ti", 0.1166, 0.7449, 0.2143], ["Ti", 0.5659, 0.6925, 0.7112], ["O", 0.0782, 0.222, 0.5031], ["O", 0.3308, 0.0677, 0.3079], ["N", 0.5618, 0.3887, 0.7281], ["O", 0.8509, 0.7655, 0.3305], ["In", 0.2825, 0.9305, 0.92], ["O", 0.4811, 0.5837, 0.2798], ["O", 0.961, 0.8712, 0.7808], ["N", 0.885, 0.6647, 0.5408], ["O", 0.4212, 0.6652, 0.0244], ["O", 0.1693, 0.7362, 0.6194], ["O", 0.961, 0.3061, 0.3313], ["O", 0.9672, 0.3721, 0.7118], ["In", 0.2011, 0.6371, 0.4754], ["Ti", 0.3954, 0.1407, 0.5369], ["O", 0.8363, 0.4931, 0.9587], ["O", 0.3478, 0.9897, 0.5264], ["Ti", 0.8688, 0.2525, 0.7105], ["In", 0.6085, 0.2447, 0.3343], ["In", 0.9317, 0.5862, 0.3665], ["In", 0.2481, 0.61, 0.9974], ["Ti", 0.8191, 0.7324, 0.1699], ["In", 0.1881, 0.0108, 0.1906], ["O", 0.9934, 0.9243, 0.5578], ["In", 0.9866, 0.1625, 0.9531], ["In", 0.9192, 0.1612, 0.4217], ["In", 0.1128, 0.437, 0.8067], ["O", 0.6116, 0.6182, 0.8561], ["N", 0.4883, 0.8604, 0.3189], ["O", 0.7425, 0.1172, 0.3658], ["O", 0.0822, 0.5432, 0.9526], ["O", 0.1961, 0.8847, 0.3207], ["N", 0.325, 0.9367, 0.0959], ["In", 0.4481, 0.0665, 0.0689], ["O", 0.6821, 0.3189, 0.1904], ["O", 0.1857, 0.2855, 0.2753], ["O", 0.0947, 0.1284, 0.0991], ["Ti", 0.7557, 0.7519, 0.4883], ["O", 0.9954, 0.4602, 0.4913], ["In", 0.0535, 0.0132, 0.6962], ["N", 0.0733, 0.7034, 0.3611], ["O", 0.5613, 0.8312, 0.0362], ["In", 0.9095, 0.0196, 0.1516], ["N", 0.4473, 0.791, 0.7478], ["N", 0.7691, 0.8986, 0.1697], ["O", 0.1898, 0.0386, 0.8011], ["In", 0.8066, 0.9979, 0.8173], ["In", 0.3258, 0.4961, 0.2681], ["In", 0.003, 0.8721, 0.3912], ["In", 0.4516, 0.35, 0.0584], ["O", 0.3407, 0.2104, 0.1142], ["O", 0.5931, 0.2506, 0.9807], ["O", 0.6872, 0.0401, 0.9896], ["In", 0.0093, 0.8236, 0.9557], ["O", 0.3235, 0.2501, 0.4564], ["In", 0.4995, 0.6957, 0.4213], ["In", 0.534, 0.9443, 0.7932], ["O", 0.1284, 0.2761, 0.9148], ["O", 0.2855, 0.5574, 0.8191], ["Ti", 0.7036, 0.8806, 0.0114], ["Ti", 0.9224, 0.5143, 0.6234], ["N", 0.652, 0.0633, 0.7233], ["O", 0.3347, 0.7548, 0.4502], ["In", 0.9933, 0.7549, 0.6533], ["In", 0.6508, 0.9555, 0.2956], ["O", 0.4113, 0.1812, 0.6826], ["O", 0.5696, 0.4879, 0.0553], ["O", 0.9966, 0.6677, 0.1346], ["O", 0.7579, 0.284, 0.8128], ["O", 0.2917, 0.4491, 0.0939], ["Ti", 0.9559, 0.5282, 0.0484], ["O", 0.925, 0.9852, 0.9713], ["In", 0.617, 0.4511, 0.5706], ["O", 0.9858, 0.0304, 0.3169], ["Ti", 0.5736, 0.6351, 0.0127], ["O", 0.0569, 0.88, 0.1407], ["O", 0.5829, 0.1049, 0.1888], ["Ti", 0.3406, 0.9083, 0.3938], ["O", 0.3949, 0.3147, 0.8917], ["O", 0.0182, 0.3973, 0.1054], ["O", 0.8417, 0.7645, 0.0126], ["Ti", 0.0983, 0.3434, 0.4162], ["N", 0.8376, 0.5291, 0.2212], ["In", 0.6528, 0.5115, 0.2537], ["O", 0.4472, 0.3289, 0.2668], ["N", 0.8534, 0.1882, 0.0846], ["In", 0.6891, 0.0683, 0.5475], ["O", 0.6723, 0.6738, 0.1416], ["In", 0.1734, 0.2987, 0.0905], ["O", 0.6717, 0.7615, 0.6254], ["O", 0.6968, 0.8606, 0.8505], ["O", 0.5398, 0.147, 0.4727], ["O", 0.5048, 0.5996, 0.5925], ["O", 0.7693, 0.4938, 0.6646], ["In", 0.4184, 0.7947, 0.1575], ["In", 0.7083, 0.4577, 0.8363], ["In", 0.8659, 0.343, 0.1886], ["In", 0.5662, 0.2159, 0.7982], ["O", 0.2333, 0.3437, 0.7137], ["In", 0.2808, 0.1935, 0.819], ["O", 0.7178, 0.9102, 0.4626], ["N", 0.937, 0.1252, 0.7787], ["Ti", 0.6885, 0.177, 0.0783], ["O", 0.6485, 0.4037, 0.4092], ["O", 0.0176, 0.5835, 0.7248], ["O", 0.8203, 0.1972, 0.5692], ["Ti", 0.3287, 0.2247, 0.2998], ["In", 0.2775, 0.7254, 0.7566], ["O", 0.671, 0.6451, 0.4142], ["N", 0.1861, 0.7751, 0.912], ["In", 0.3875, 0.4249, 0.7506], ["N", 0.2147, 0.4759, 0.4038], ["O", 0.2535, 0.6755, 0.1782]]}, "run_times": ["r²SCAN and HSE06 on the channel's crystal in our DFT code (8 atoms): 8 s on 16 vCPUs (Intel Xeon).", "melt, quench and vibrations of the glass with PET-MAD, 6 runs (115 atoms): 1,925 to 2,757 s each on 4 vCPUs (AMD EPYC).", "r²SCAN relaxation of the glass in our DFT code, 6 runs (115 atoms): 213 to 1,446 s each on 16 vCPUs (AMD EPYC, Intel Xeon).", "levels of the glass in our DFT code, once with HSE06 and twice with dielectric-dependent PBE0, 6 runs (115 atoms): 606 to 698 s each on 16 vCPUs (Intel Xeon).", "melt and quench of the insulator on the channel with PET-MAD, 10 runs (289 atoms): 1,026 to 1,670 s each on 16 vCPUs (AMD EPYC).", "r²SCAN relaxation of the stack in our DFT code, 10 runs (385 atoms): 183 to 793 s each on 16 vCPUs (AMD EPYC, Intel Xeon)."]}